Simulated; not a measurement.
{"formula": "Fe3Pt", "space_group": "Pm-3m", "property": "relaxed structure and ground state", "method": {"name": "LDA", "program": "dft", "in_general": "The crystal is relaxed with density functional theory in a plane-wave PAW code, using LDA, the local density approximation, with spin. DFT starts from a learned potential's guess (PET-MAD or PET-OMat) where that lies near the starting structure, and from the starting structure too where the guess goes far. A few collinear magnetic orders are tried wherever a moment survives, and the relaxation keeps the starting symmetry unless such an order lowers it. All this is at 0 K, for perfectly ordered crystals, without zero-point energy, spin–orbit coupling, a Hubbard U or long-range dispersion forces.", "caveats": ["Its PAW files were made for PBE, and in tests two programs' LDA formation energies typically differed by 0.01 eV per atom, and by 0.02 in oxides."]}, "values": {"volume_Å3_per_atom": 11.28, "density_g_per_cm3": 13.35, "formation_energy_eV_per_atom": 0.059, "band_gap_eV": 0.0, "magnetic_order": "antiferromagnetic", "net_spin_moment_μB_per_formula_unit": 0.0, "largest_atomic_spin_moment_μB": 1.54}, "structure": {"cell": {"a": 3.56}, "sites": [["Fe", "3c", 0, 0.5, 0.5], ["Pt", "1a", 0, 0, 0]], "relaxed_in": "LDA", "starting_structure": "a measured one from the Crystallography Open Database", "before_relaxation": {"space_group": "Pm-3m", "cell": {"a": 3.73}, "sites": [["Fe", "3c", 0, 0.5, 0.5], ["Pt", "1a", 0, 0, 0]]}}, "measured": ["Measured at an unlisted temperature: a = 3.730 Å (Buschow et al., Journal of Magnetism and Magnetic Materials 38, 1, 1983; COD 1523353). The relaxed volume is 13.1% smaller."], "notes_on_the_results": {"notes": ["Relaxed Fe₃Pt: space group Pm-3m, 4 atoms in the primitive cell, 11.28 Å³ per atom, 13.35 g/cm³", "Neighbours: Fe has 8 Fe at 2.52 Å and 4 Pt at 2.52 Å [cuboctahedron]. Pt has 12 Fe at 2.52 Å [cuboctahedron]. The shortest Pt–Pt distance is 3.56 Å.", "Formation energy: 0.059 eV per atom, from hcp Fe (space group P6_3/mmc; LDA puts this form 160 meV per atom lower than bcc Fe) and fcc Pt (space group Fm-3m).", "Magnetism: antiferromagnetic, with no net moment. Spins are opposed in 1/3 of the Fe–Fe pairs at 2.52 Å and in 1/3 at 3.56 Å. The spins form (100) layers 1.8 Å apart, two up and two down. The moments within atomic spheres, whose radii are about 0.4 of each atom's shortest bond and so grow with it, are Fe ±1.54 and ±1.50; Pt ±0.05 μB.", "This is the lowest state found from 13 collinear starts. On the structure relaxed from parallel spins, rougher runs with fewer k-points give the states these energies in meV per Fe, by the share of Fe–Fe pairs that are opposed: this order (1/3 at 2.52 Å and 1/3 at 3.56 Å), −49; half at 2.52 Å and 2/3 at 3.56 Å, −33; 2/3 at 2.52 Å and 1/3 at 3.56 Å, −21; 2/3 at 2.52 Å and none at 3.56 Å (0.5 to 0.9 μB on Fe), −10.8; parallel, 0. With each relaxed and with the full k-points, this state lies 24 meV per Fe below the state without moments. The list leaves out further states, from −9.4 up.", "This order strains the crystal by up to 0.6% and shifts atoms by up to 0.01 Å, which is averaged out in the structure above.", "Band gap (LDA): none, so it is a metal. The density of states at the Fermi level, averaged over about 0.1 eV, is 1.41 per eV per atom."]}, "run_times": {"this_calculation": ["LDA single point, 18 runs: from 6 s (4 atoms, 256 k-points, spin-polarised) to 44 s (8 atoms, 432 k-points, spin-polarised, light settings) on 4 vCPUs (Intel Xeon), summing to 4.7 min.", "LDA relaxation, 14 runs: from 11 s (4 atoms, 864 k-points, 5 steps) to 84 s (4 atoms, 4,394 k-points, spin-polarised, 13 steps) on 4 vCPUs (Intel Xeon), summing to 8.6 min.", "LDA relaxation (8 atoms, 432 k-points, spin-polarised, 6 steps): 88 s on 16 vCPUs (Intel Xeon).", "LDA single point, 2 runs (8 atoms, 968 k-points, spin-polarised): 38 to 50 s each on 16 vCPUs (Intel Xeon).", "LDA single point with band energies (8 atoms, 968 k-points, bands at 234 k-points, spin-polarised): 19 s on 16 vCPUs (Intel Xeon).", "Together these used 1.8 vCPU-hours."]}}